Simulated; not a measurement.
{"formula": "CsAgCl2", "space_group": "Cmcm", "property": "point defect", "of": {"defect": "O on Cl's site", "site": ["Cl", "4c", 0, 0.724, 0.25]}, "method": {"name": "HSE06 supercell at one k-point, with the atoms held where r²SCAN+rVV10 left them after a search in PBEsol, and corrected for its size", "program": "VASP 6.6.1, with our DFT code for the band gap and the permittivities, and pydefect 0.10.1 for the correction", "known_error": "Only two deep acceptors' levels were checked, which were 0.06 and 0.13 eV deeper than measured; it binds localised holes less deeply than our study in r²SCAN, by up to 2 eV in the widest gaps."}, "notes": ["Charges from +1 to −1 were calculated, in a supercell of 48 atoms whose images lie 11.2 Å apart. There, at one mean-value k-point, away from Γ, VASP relaxed eleven defect structures with PBEsol, and then, with r²SCAN+rVV10, the best at each charge that the defect held. A relaxation stops, often at its first step in the second functional, once it is predicted to gain under 4 meV more in the first or 8 meV in the second, and that gain is counted. One that runs out of steps may have up to 50 meV left. The size correction (after Kumagai and Oba) uses a static permittivity of 6.0 to 9.3 by axis. Of two sites it is on the one that is lowest at a charge of −1, by 1.38 eV in PBEsol. Its other charges were started only there, and on another site its levels may differ.", "Only the nearest neighbours are listed, so longer bonds may be left out.", "The remaining notes are on the crystal's structure and ground state.", "r²SCAN+rVV10 puts Cu's and Ag's filled d levels too high, so such a compound's gap is typically 1 to 2 eV too narrow, and can close."], "caution": "Some of these results are doubtful; see the notes after them.", "values": {"host_band_gap_eV": 3.79, "stable_charges": [0, -1], "further_charges_may_be_stable": true, "transition_levels": [{"charges": "0/-1", "above_valence_band_eV": 1.25, "below_conduction_band_eV": 2.54}]}, "structure": {"cell": {"a": 4.348, "b": 19.109, "c": 5.576}, "sites": [["Cs", "4c", 0, 0.0838, 0.25], ["Ag", "4c", 0, 0.3007, 0.25], ["Cl", "4c", 0, 0.4325, 0.25], ["Cl", "4c", 0, 0.724, 0.25]], "relaxed_in": "r²SCAN+rVV10", "starting_structure": "a measured one from the Crystallography Open Database"}, "ground_state": {"method": "r²SCAN+rVV10", "program": "our DFT code", "energy_above_hull_meV_per_atom": 0, "magnetic_order": "none"}, "notes_on_the_results": {"notes": ["VASP then ran HSE06 on three of the defect's structures and on the perfect cell, with the atoms held. Those are the states that were stable in r²SCAN or might become so, and the hybrid hasn't tested any other charge. The valence-band top is the perfect cell's highest level, moved by r²SCAN's step from its k-point to the true top, and the gap of 3.8 eV is HSE06's by our DFT code.", "As the Fermi level rises through the gap, the defect's charge goes from 0 to −1. (0/−1) lies 1.25 eV above the valence-band top and 2.54 eV below the conduction-band bottom. No positive state was found to be stable in the gap (but no starting structure put a second hole into the first one's distortion).", "Counting from the valence-band top, the study from r²SCAN+rVV10's energies, in the same gap, has (0/−1) at 1.65 eV. That study's energy at a charge of 0 isn't plain r²SCAN's, whose self-interaction tends to spread a carrier. The trapped hole's energy is taken from its orbital, as calculated in the same structure without that carrier.", "At a charge of −1, it has 4 Ag at 2.19 to 2.37 Å and 2 Cs at 2.97 Å, where Cl had 4 Ag at 2.62 to 2.83 Å and 2 Cs at 3.45 Å, and lies 0.3 Å off the site, and 2 Ag atoms have moved 0.8 Å towards the defect's site. At a charge of 0, with one unpaired electron and 49% of the atoms' spin on one O, it has 4 Ag at 2.11 to 2.53 Å and 2 Cs at 3.13 Å, where Cl had 4 Ag at 2.62 to 2.83 Å and 2 Cs at 3.45 Å, and 2 Ag atoms have moved 0.8 Å towards the defect's site.", "With self-interaction taken out, the study in r²SCAN traps a hole 1.65 eV from the valence-band top, at a charge of 0. Methods can differ by half an eV or more on such a carrier, even on one structure.", "HSE06 often makes so wide a gap too narrow, by a few tenths of an eV or, in the widest, by over 2 eV, so levels may lie further from one edge or both than is given, and one just inside the true gap may be missed."]}, "run_times": {"this_property": ["Our DFT code, r²SCAN single point, 2 runs (8 atoms): 7 s (40 k-points) and 11 s (160 k-points) on 4 vCPUs (AMD EPYC).", "Our DFT code, r²SCAN single point with band energies, 4 runs (8 atoms, 40 k-points): from 6 s (bands at 10 k-points) to 14 s (bands at 76 k-points) on 4 vCPUs (AMD EPYC), summing to 37 s.", "Our DFT code, HSE06 single point with band energies (8 atoms, 48 k-points, bands at 1 k-point): 39 s on 16 vCPUs (Intel Xeon).", "Our DFT code, r²SCAN single point with band energies (8 atoms, 100 k-points, bands at 4 k-points): 12 s on 4 vCPUs (Intel Xeon).", "Our DFT code, r²SCAN DFPT Γ-point phonons, permittivity and Born charges with their ground state (8 atoms, 40 k-points, further k-points of its own for the field's response): 38 s on 16 vCPUs (Intel Xeon).", "pydefect, finite-size charge corrections, 16 runs: 2 to 3 s each on 4 vCPUs, summing to 37 s.", "Its runs, timed or not, include those on the perfect crystal, and the semilocal search for the defect's structures."]}}